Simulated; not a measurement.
{"formula": "Y6Co2Cu", "space_group": "Immm", "property": "altermagnetism and spin splitting", "method": {"name": "r²SCAN", "program": "dft", "known_error": "Its classing of a given order agreed with a second analysis for all 137 antiferromagnets in our tests, so it is as sure as the calculated order and structure."}, "notes": ["The remaining notes are on the crystal's structure and ground state.", "r²SCAN puts the magnetic metals Cr, Fe and Co too low in energy beside many of their compounds, so one that has been made can seem unstable, most of all where that element is among its competing phases.", "r²SCAN can give a metal moments that are too large, or that the real one lacks, and can choose the wrong order."], "values": {"is_altermagnet": false, "largest_spin_moment_within_a_sphere_μB": 1.09}, "structure": {"cell": {"a": 9.353, "b": 9.57, "c": 9.771}, "sites": [["Y", "8l", 0, 0.3125, 0.2444], ["Y", "8m", 0.1857, 0, 0.1706], ["Y", "8n", 0.2741, 0.3247, 0], ["Co", "4g", 0, 0.1683, 0], ["Co", "4i", 0, 0, 0.389], ["Cu", "2b", 0, 0.5, 0.5], ["Cu", "2d", 0.5, 0, 0.5]], "relaxed_in": "r²SCAN", "starting_structure": "a calculated one from the Alexandria database"}, "ground_state": {"method": "r²SCAN", "program": "dft", "energy_above_hull_meV_per_atom": 45, "magnetic_order": "antiferromagnetic"}, "notes_on_the_results": {"notes": ["In the calculated order, spins are parallel out to 4.13 Å, and opposed in all of the Co1–Co2 pairs at 5.76 Å and in none at 6.18 Å. An element's sites are numbered as they come in the structure. The real crystal's pattern can be another.", "It isn't an altermagnet, since a translation takes one spin's atoms to the other's, which makes the two spins' bands the same at every k-point. None of the orders that were searched is one."]}}